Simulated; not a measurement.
{"formula": "Cu2In2Te3S", "space_group": "C2", "property": "point defect", "of": {"defect": "Te vacancy", "site": ["Te", "2a", 0, 0.759, 0]}, "method": {"name": "r²SCAN+rVV10 supercell at one k-point, searched from several starting structures in PBEsol, corrected for its size, and set against HSE06's band edges", "program": "VASP 6.6.1, with our DFT code for the band edges and the permittivity, and pydefect 0.10.1 for the correction", "known_error": "Seven anion vacancies' levels were 0.6 eV from measured ones on average; formation energies were 0.5 eV off for Schottky and Frenkel pairs, nearly all in halides, and a like calculation of neutral oxygen vacancies was 0.8 eV off."}, "notes": ["Charges from +2 to −2 were calculated, in a supercell of 48 atoms whose images lie 11.3 Å apart. There, at one mean-value k-point, away from Γ, VASP relaxed 14 defect structures with PBEsol, and then, with r²SCAN+rVV10, the best at each charge that the defect held. A relaxation stops, often at its first step in the second functional, once it is predicted to gain under 4 meV more in the first or 8 meV in the second, and that gain is counted. One that runs out of steps may have up to 50 meV left. The size correction (after Kumagai and Oba) uses a static permittivity of 12.5 to 13.7 by axis, from our DFT code's perturbation theory with r²SCAN. That functional gives this crystal a direct gap of only 0.45 eV, so the permittivity is a rough one, from a coarse k-mesh that avoids the points of high symmetry. Of two sites it is on the one that is lowest at a charge of +2, by 0.31 eV in PBEsol. Its other charges were started only there, and on another site its levels may differ.", "Only the nearest neighbours are listed, so longer bonds may be left out.", "The remaining notes are on the crystal's structure and ground state.", "r²SCAN+rVV10 puts Cu's and Ag's filled d levels too high, so such a compound's gap is typically 0.6 to 1.1 eV too narrow, and can close.", "With spin–orbit coupling a gap in r²SCAN+rVV10 is usually too narrow, so it needn't be nearer the real one than the gap without."], "caution": "Some of these results are doubtful; see the notes after them.", "values": {"host_band_gap_eV": 0.99, "stable_charges": [0], "transition_levels": [], "formation_energy_with_fermi_level_at_valence_band_top_eV": {"+2": 1.67, "0": 1.44, "-1": 2.44, "-2": 3.53}, "formation_energy_with_fermi_level_in_mid_gap_eV": 1.44, "growth_for_these_energies": {"favours_the_defect": "most", "chemical_potentials_from_elements_at_0_K_eV": {"Te": -0.45}, "in_equilibrium_with": ["the phases into which the crystal would decompose, in its place", "elemental Cu", "solid CuInTe₂ from the Materials Project", "solid InTe (structure by analogy)"]}, "opposite_growth": {"chemical_potentials_from_elements_at_0_K_eV": {"Te": 0.0}, "in_equilibrium_with": ["the phases into which the crystal would decompose, in its place", "elemental Te"], "adds_to_formation_energy_eV": 0.45}}, "structure": {"cell": {"a": 13.473, "b": 6.014, "c": 6.04, "beta": 116.6}, "sites": [["Cu", "4c", 0.1131, 0, 0.8351], ["In", "4c", 0.1203, 0.4564, 0.3844], ["Te", "2a", 0, 0.759, 0], ["Te", "4c", 0.2492, 0.7257, 0.7884], ["S", "2b", 0, 0.2036, 0.5]], "relaxed_in": "r²SCAN+rVV10", "starting_structure": "a calculated one from the Open Quantum Materials Database"}, "ground_state": {"method": "r²SCAN+rVV10", "program": "our DFT code", "energy_above_hull_meV_per_atom": 20, "magnetic_order": "none"}, "notes_on_the_results": {"notes": ["Aligned by the mean electrostatic potential, HSE06's valence-band top lies 0.42 eV below r²SCAN+rVV10's, and its conduction-band bottom 0.15 eV above r²SCAN+rVV10's, whose gap is 0.43 eV with the supercell's settings. These values leave out spin–orbit coupling, which narrows the ground state's gap by 0.12 eV. Unless it is said below, a deep level stays put while those edges move, so its depth changes by that edge's shift.", "The defect is neutral at every Fermi level, with no level in the gap. No positive state was found to be stable in the gap (though the crossing (+2/0) lies only 0.11 eV inside the valence band). No negative state was found to be stable in the gap (though the crossing (0/−1) lies only 0.01 eV inside the conduction band).", "At a charge of 0, its 2 nearest Cu (at first 2.60 Å away) move about 0.55 Å outwards, and its 2 nearest In (at first 2.82 Å away) move about 0.55 Å inwards.", "At a charge of −2 it or the atoms near it can rearrange, but the best such structure that was found misses being stable by 0.11 eV where it comes nearest: one In atom nearby moves 1.0 Å towards the site, and then has 1 S at 2.80 Å, 2 Te at 3.03 to 3.16 Å and 1 In at 3.25 Å, while one other In atom moves 0.9 Å towards the site.", "These energies put the crystal 20 meV per atom above its competing phases of other formulas, which is within the functional's error, so it is taken as level with them, which narrows the chemical potentials' range or fixes them.", "These further numbers aren't settled. The distortion that traps the electron costs 0.22 eV, so that its light would peak at 0.62 eV.", "With the Fermi level at the valence-band top, the formation energy is 2.51 eV at a charge of +1. By these runs that charge is never stable, and in a larger cell the defect may not keep it."]}, "run_times": {"this_property": ["Our DFT code, r²SCAN single point, 2 runs (8 atoms): 14 s (50 k-points) and 20 s (200 k-points) on 4 vCPUs.", "Our DFT code, r²SCAN single point with band energies, 3 runs (8 atoms): from 10 s (5×5×5 k-mesh, bands at 4 k-points) to 40 s (96 k-points, bands at 194 k-points) on 4 vCPUs, summing to 67 s.", "Our DFT code, HSE06 single point with band energies (8 atoms, 75 k-points, bands at 1 k-point): 2.0 min on 16 vCPUs (Intel Xeon).", "Our DFT code, HSE06 single point (8 atoms, 75 k-points): 62 s on 16 vCPUs (AMD EPYC).", "Our DFT code, r²SCAN DFPT permittivity and Born charges with their ground state (8 atoms, 48 k-points): 6.6 min on 4 vCPUs (AMD EPYC 9R45).", "Our DFT code, r²SCAN DFPT Γ-point phonons with their ground state (8 atoms, 48 k-points): 29 min on 4 vCPUs (AMD EPYC 9R45).", "pydefect, finite-size charge corrections, 18 runs: 1 to 4 s each on 4 vCPUs (AMD EPYC), summing to 38 s.", "Its runs, timed or not, include those on the perfect crystal, and any on an element, but not those behind its hull of competing phases."]}}